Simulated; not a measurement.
{"formula": "C18H14BrNO2", "space_group": "P-1", "property": "relaxed structure and formation energy", "method": {"name": "r²SCAN+rVV10", "program": "dft", "known_error": "On molecular and organic crystals with hydrogen in our tests, none with a Hubbard U, it put 14 formation energies 0.1 eV per atom below their measured enthalpies, and made volumes 5% too small, on average. Its competing phases and elements may have used any of our builds. Put on one zero, their energies agreed within 0.13 meV per atom in nine of ten, but about one magnetic run in fifty ended in another state."}, "notes": ["DFT took every step of the relaxation. No distortion of lower symmetry was looked for, except any that an order of spins or orbitals brings, so the crystal may be unstable against one.", "The hull is built from a list of measured and predicted phases of these elements, in the same method. Most of those were relaxed by a learned potential and then loosely by DFT, which in a few left the potential's cell as it was.", "The formation energy leaves out zero-point energy, which matters with so much hydrogen.", "The cohesive energy is relative to free atoms, and not to free molecules.", "An organic compound can lie far above the hull and still keep, since its bonds change only over high barriers.", "The groups are judged by their atoms' distances, and leave out bonds to metals.", "A label such as C1 counts that element's sites, in the structure's order.", "The formation energy is relative to graphite, H₂ molecules, O₂ molecules, N₂ molecules and solid Br₂.", "Our list of phases has no other structure of this formula, so none was compared.", "In a crystal of molecules, the gap in r²SCAN+rVV10 was typically 35 to 45% narrower than by G₀W₀ in our tests."], "caution": "Some of these results are doubtful; see the notes after them.", "values": {"formation_energy_eV_per_atom": -0.06, "energy_above_hull_meV_per_atom": 271, "cohesive_energy_eV_per_atom": 5.16, "band_gap_eV": 2.35, "gap_is_direct": true, "least_direct_gap_eV": 2.35, "density_g_per_cm3": 1.64, "volume_Å3_per_atom": 9.99, "magnetic_order": "none", "covalent_groups_of_non_metals_per_formula_unit": {"C18H14BrNO2": 1}, "dimensions_of_bonding": 0, "is_polar": false, "nearest_neighbours_Å": {"C–H": 1.08, "C–N": 1.3, "C–O": 1.32, "C–C": 1.35, "C–Br": 1.9}, "neighbours": {"C1, C3, C4, C5, C6, C7, C8, C9, C10, C17 and C18": "1 H at 1.08 to 1.09 Å and 2 C at 1.35 to 1.45 Å (C–C–C 119 to 126°)", "C2 and C14": "3 C at 1.40 to 1.45 Å", "C11": "2 C at 1.37 and 1.43 Å and 1 N at 1.39 Å", "C12": "1 N at 1.30 Å, 1 O at 1.37 Å and 1 C at 1.44 Å", "C13": "3 H at 1.09 Å and 1 O at 1.45 Å", "C15": "2 C at 1.39 Å (122° apart) and 1 Br at 1.90 Å", "C16": "2 O at 1.32 and 1.36 Å and 1 C at 1.37 Å", "H1, H2, H3, H4, H5, H6, H7, H8, H9, H10, H11, H12, H13 and H14": "1 C at 1.08 to 1.09 Å", "O1 and O2": "2 C at 1.32 to 1.45 Å (104 to 115° apart)", "N": "2 C at 1.30 and 1.39 Å (106° apart)", "Br": "1 C at 1.90 Å"}, "lowest_mixture_of_other_formulas": [{"formula": "C", "share_of_atoms": 0.458}, {"formula": "CH4", "space_group": "I-43m", "share_of_atoms": 0.208, "formation_energy_eV_per_atom": -0.258, "structure_is_from": "the Materials Project"}, {"formula": "H2O", "space_group": "R-3", "share_of_atoms": 0.167, "formation_energy_eV_per_atom": -1.067, "structure_is_from": "the Materials Project"}, {"formula": "NH4Br", "space_group": "P-43m", "share_of_atoms": 0.167, "formation_energy_eV_per_atom": -0.6, "structure_is_from": "the Materials Project"}], "energy_above_that_mixture_meV_per_atom": 271}, "structure": {"cell": {"a": 6.897, "b": 8.971, "c": 12.347, "alpha": 82.8, "beta": 76.68, "gamma": 76.01}, "sites": [["C", "2i", 0.0154, 0.41, 0.3502], ["C", "2i", 0.0219, 0.3344, 0.1672], ["C", "2i", 0.0873, 0.3048, 0.2691], ["C", "2i", 0.0914, 0.2292, 0.079], ["C", "2i", 0.1171, 0.5263, 0.8493], ["C", "2i", 0.1226, 0.4521, 0.668], ["C", "2i", 0.1882, 0.4203, 0.7686], ["C", "2i", 0.2018, 0.0838, 0.0867], ["C", "2i", 0.2285, 0.0089, 0.6534], ["C", "2i", 0.2271, 0.9911, 0.5437], ["C", "2i", 0.2665, 0.9852, -0.0035], ["C", "2i", 0.3199, 0.9071, 0.8334], ["C", "2i", 0.332, 0.6114, 0.1198], ["C", "2i", 0.3275, 0.8879, 0.718], ["C", "2i", 0.3247, 0.8509, 0.4992], ["C", "2i", 0.3628, 0.8327, 0.0009], ["C", "2i", 0.4275, 0.7489, 0.6705], ["C", "2i", 0.4261, 0.7298, 0.5612], ["H", "2i", 0.0682, 0.385, 0.4282], ["H", "2i", 0.047, 0.2723, -0.0001], ["H", "2i", 0.1689, 0.5009, 0.9276], ["H", "2i", 0.177, 0.3693, 0.6048], ["H", "2i", 0.15, 0.1159, 0.6909], ["H", "2i", 0.1485, 0.084, 0.4939], ["H", "2i", 0.1716, 0.6559, 0.1567], ["H", "2i", 0.1962, 0.1989, 0.2844], ["H", "2i", 0.2453, 0.0327, 0.1645], ["H", "2i", 0.2907, 0.312, 0.7856], ["H", "2i", 0.3454, 0.5414, 0.0513], ["H", "2i", 0.4115, 0.5437, 0.1822], ["H", "2i", 0.5011, 0.6213, 0.5252], ["H", "2i", 0.5048, 0.655, 0.7197], ["O", "2i", 0.3981, 0.7803, 0.8975], ["O", "2i", 0.4325, 0.7384, 0.0814], ["N", "2i", 0.2429, 0.0297, 0.8879], ["Br", "2i", 0.318, 0.8214, 0.3508]], "relaxed_in": "r²SCAN+rVV10", "before_relaxation": {"source": "a measured one from the Crystallography Open Database", "space_group": "P-1", "cell": {"a": 7.033, "b": 9.254, "c": 12.468, "alpha": 82.82, "beta": 77.38, "gamma": 73.66}, "sites": [["C", "2i", 0.0167, 0.4049, 0.3501], ["C", "2i", 0.0248, 0.3326, 0.1682], ["C", "2i", 0.0887, 0.3006, 0.27], ["C", "2i", 0.0955, 0.2267, 0.0807], ["C", "2i", 0.1124, 0.5283, 0.8488], ["C", "2i", 0.1195, 0.4569, 0.6684], ["C", "2i", 0.1837, 0.4238, 0.7687], ["C", "2i", 0.2005, 0.0826, 0.0897], ["C", "2i", 0.2297, 0.0082, 0.6581], ["C", "2i", 0.231, 0.9914, 0.5485], ["C", "2i", 0.2656, 0.9831, 0.0004], ["C", "2i", 0.316, 0.9065, 0.8388], ["C", "2i", 0.3166, 0.6246, 0.1241], ["C", "2i", 0.3235, 0.8873, 0.7234], ["C", "2i", 0.3264, 0.8519, 0.5058], ["C", "2i", 0.3581, 0.8335, 0.0052], ["C", "2i", 0.4199, 0.7487, 0.6779], ["C", "2i", 0.4211, 0.7309, 0.569], ["H", "2i", 0.061, 0.381, 0.4179], ["H", "2i", 0.063, 0.265, 0.0111], ["H", "2i", 0.157, 0.502, 0.9167], ["H", "2i", 0.161, 0.3904, 0.6123], ["H", "2i", 0.165, 0.1021, 0.689], ["H", "2i", 0.166, 0.0735, 0.5052], ["H", "2i", 0.177, 0.673, 0.143], ["H", "2i", 0.181, 0.2077, 0.2837], ["H", "2i", 0.237, 0.036, 0.1569], ["H", "2i", 0.272, 0.3293, 0.7844], ["H", "2i", 0.33, 0.563, 0.067], ["H", "2i", 0.364, 0.573, 0.1876], ["H", "2i", 0.483, 0.6358, 0.5403], ["H", "2i", 0.484, 0.6663, 0.7212], ["O", "2i", 0.3929, 0.7803, 0.9026], ["O", "2i", 0.4252, 0.7367, 0.0861], ["N", "2i", 0.241, 0.0284, 0.8916], ["Br", "2i", 0.3257, 0.8264, 0.3572]]}}, "measured": ["Measured at 150 K: a = 7.033 Å, b = 9.254 Å, c = 12.468 Å, α = 82.82°, β = 77.38° and γ = 73.66° (Chem.Commun., 2012; COD 7108614). The relaxed volume is 5.1% smaller. In the measured cell, the relaxed fractional coordinates put every atom but H within 0.15 Å of its measured place, and every H within 0.37 Å. A measured place of H is often rough, above all where it was found with X-rays, which hardly see H and put it too near the atom that it is bonded to."], "notes_on_the_results": {"notes": ["Its volume ends 5% smaller than in the measured structure from which it began. The calculation leaves out thermal and zero-point expansion.", "The strongest bonds, judged by their lengths, form separate C₁₈H₁₄O₂NBr groups, and the shortest contact between those is H–H at 2.06 Å. Between atoms other than H it is C–C at 3.18 Å.", "Started from a learned potential's guess instead, DFT ends with 68 of the 72 atoms over 0.15 Å from the places that are given, by up to 1.73 Å for H, in a cell that is strained by up to 11%. That is 87 meV lower for all 72 atoms together, though on another k-mesh.", "No moments survive from a start with parallel spins.", "The band gap is direct, at the zone-boundary point k = (0, 0, 0.5). The conduction bands are as low at a point near k = (0.28, 0.13, 0.47), to within 0.01 eV. Here k is in the reciprocal axes of the conventional cell."]}, "run_times": {"relaxation_and_ground_state": ["The learned potential PET-MAD, first guess at the structure, which DFT may not use (72 atoms): 99 s on 4 vCPUs (AMD EPYC).", "r²SCAN+rVV10 single point, 2 runs (72 atoms, spin-polarised): 28 s (12 k-points) and 37 s (18 k-points) on 16 vCPUs (Intel Xeon).", "r²SCAN+rVV10 relaxation, 6 runs (72 atoms): from 20 s (18 k-points, 2 steps) to 97 s (12 k-points, 16 steps) on 16 vCPUs, summing to 4.9 min.", "r²SCAN+rVV10 single point with band energies, 3 runs (72 atoms, 18 k-points): from 26 s (bands at 30 k-points) to 38 s (bands at 96 k-points) on 16 vCPUs (Intel Xeon), summing to 99 s.", "Together these used 2.1 vCPU-hours."]}}